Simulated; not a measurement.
{"formula": "Ga2AsP", "space_group": "I-42d", "property": "surface energy and band edges", "of": {"face": "(1 0 2)", "termination": "Ga2AsP, with Ga2AsP at 1.96 Å beneath it as cut"}, "method": {"name": "r²SCAN on a slab, with HSE06 for the band edges that are marked so", "program": "dft", "known_error": "In our tests on ten faces, ionisation energies were on average 0.4 eV off in HSE06 and 0.8 in r²SCAN, and up to 1.1 and 1.7 too low (MgO), and seven faces' affinities 0.3 and 0.4 eV off on average, and up to 0.9 and 1.2; the surface energy is untested."}, "notes": ["The band edges are the crystal's own, and leave out the face's states in the gap.", "The cut breaks 4.6 Ga–As (2.45 Å) and 4.6 Ga–P (2.37 Å) bonds per nm², for the two new faces together.", "The slab is bare and stoichiometric. A learned potential (PET-OMat) chose its cut and starting positions, from which r²SCAN relaxed it, with its middle held. A reconstruction may have been missed.", "The remaining notes are on the crystal's structure and ground state.", "The gap in r²SCAN is typically 20 to 30% too narrow, by our tests."], "values": {"surface_energy_J_per_m2": 0.81, "ionisation_energy_eV": 5.31, "electron_affinity_eV": 3.66, "ionisation_energy_hse06_eV": 5.51, "electron_affinity_hse06_eV": 3.46, "gap_at_face_eV": 1.22, "empty_surface_states_below_conduction_bottom_eV": 0.43, "tensile_surface_stress_averaged_over_directions_N_per_m": 0.6, "outer_atoms_move_out_from_slab_middle_A": {"Ga": -0.43, "P": 0.17, "As": 0.26}}, "structure": {"cell": {"a": 5.558, "c": 11.104}, "sites": [["Ga", "8d", 0.2621, 0.25, 0.125], ["As", "4a", 0, 0, 0], ["P", "4b", 0, 0, 0.5]], "relaxed_in": "r²SCAN", "starting_structure": "a calculated one from the Alexandria database", "slab": {"atoms": 72, "thickness_A": 17.7, "surface_cell": {"a": 5.56, "b": 15.71, "gamma": 90.0}}}, "ground_state": {"method": "r²SCAN", "program": "dft", "energy_above_hull_meV_per_atom": 3, "magnetic_order": "none"}, "notes_on_the_results": {"notes": ["The remaining notes are on the crystal's structure and ground state.", "An estimate puts this formula's other structure higher. It rests on a stored DFT result in the DFT code's r²SCAN+rVV10, shifted by a fit to the scale of the DFT code's r²SCAN. Only the shift depends on a structure that a learned potential relaxed."]}, "run_times": {"this_property": ["The learned potential PET-OMat, first guess at the structure, which DFT may not use (8 atoms): 8 s on 4 vCPUs (Intel Xeon).", "The learned potential PET-OMat, screening and relaxations of candidate slabs, 3 runs (at most 128 atoms): from 45 s (1 face) to 3.4 min (13 faces) on 16 vCPUs (Intel Xeon), summing to 5.0 min.", "r²SCAN relaxation in a fixed cell, 6 runs (cell with vacuum): from 16 s (24 atoms, 9 k-points, 4 steps) to 87 s (72 atoms, 6 k-points, 6 steps) on 16 vCPUs (AMD EPYC), summing to 3.9 min.", "r²SCAN single point, 8 runs: from 12 s (8 atoms, 63 k-points) to 53 s (24 atoms, 16 k-points, cell with vacuum) on 4 vCPUs (AMD EPYC), summing to 3.5 min.", "r²SCAN single point, 4 runs (cell with vacuum): from 19 s (32 atoms, 16 k-points) to 53 s (72 atoms, 8 k-points) on 16 vCPUs (AMD EPYC), summing to 2.0 min.", "r²SCAN single point with band energies, 3 runs (cell with vacuum): from 46 s (32 atoms, 16 k-points, bands at 28 k-points) to 2.6 min (72 atoms, 8 k-points, bands at 18 k-points) on 16 vCPUs (AMD EPYC), summing to 4.2 min.", "r²SCAN single point with band energies (8 atoms, 75 k-points, bands at 1 k-point): 9 s on 4 vCPUs (AMD EPYC).", "HSE06 single point with band energies (8 atoms, 75 k-points, bands at 3 k-points): 24 s on 16 vCPUs (AMD EPYC).", "HSE06 single point, 3 runs (cell with vacuum): from 3.2 min (24 atoms, 4 k-points) to 44 min (48 atoms, 3 k-points) on 16 vCPUs (AMD EPYC), summing to 52 min.", "Together these used 18 vCPU-hours.", "These runs were for 3 cuts of its faces together."]}}